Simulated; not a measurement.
{"formula": "LiSrBO3", "space_group": "P2_1/c", "property": "relaxed structure and ground state", "method": {"name": "PBE", "program": "dft", "in_general": "The crystal is relaxed with density functional theory in a plane-wave PAW code, using PBE, a GGA functional, with spin. DFT starts from a learned potential's guess (PET-MAD or PET-OMat) where that lies near the starting structure, and from the starting structure too where the guess goes far. A few collinear magnetic orders are tried wherever a moment survives, and the relaxation keeps the starting symmetry unless such an order lowers it. All this is at 0 K, for perfectly ordered crystals, without zero-point energy, spin–orbit coupling, a Hubbard U or long-range dispersion forces."}, "values": {"volume_Å3_per_atom": 12.14, "density_g_per_cm3": 3.5, "formation_energy_eV_per_atom": -2.647, "band_gap_eV": 4.41, "least_direct_gap_eV": 4.64, "magnetic_order": "none"}, "structure": {"cell": {"a": 6.666, "b": 6.68, "c": 7.88, "beta": 123.9}, "sites": [["Li", "4e", 0.09, 0.0969, 0.1905], ["Sr", "4e", 0.3373, 0.6192, 0.1297], ["B", "4e", 0.2382, 0.1286, 0.9268], ["O", "4e", 0.0644, 0.1014, 0.7181], ["O", "4e", 0.2541, 0.5104, 0.5651], ["O", "4e", 0.3898, 0.2065, 0.4932]], "relaxed_in": "PBE", "starting_structure": "a measured one from the Crystallography Open Database", "before_relaxation": {"space_group": "P2_1/c", "cell": {"a": 6.48, "b": 6.68, "c": 7.702, "beta": 123.11}, "sites": [["Li", "4e", 0.0928, 0.0914, 0.193], ["Sr", "4e", 0.3344, 0.6238, 0.1324], ["B", "4e", 0.2384, 0.1326, 0.927], ["O", "4e", 0.0618, 0.1105, 0.7178], ["O", "4e", 0.2596, 0.5103, 0.5633], ["O", "4e", 0.3867, 0.2007, 0.494]]}}, "measured": ["Measured at an unlisted temperature: a = 6.480 Å, b = 6.680 Å, c = 7.702 Å and β = 123.11° (Cheng et al., Chemistry of Materials 13, 1841, 2001; COD 4001744). The relaxed volume is 4.3% larger. In the measured cell, the relaxed fractional coordinates put every atom within 0.07 Å of its measured place."], "notes_on_the_results": {"notes": ["Relaxed LiSrBO₃: space group P2_1/c, 24 atoms in the primitive cell, 12.14 Å³ per atom, 3.50 g/cm³", "Neighbours: Li has 5 O at 1.97 to 2.21 Å. Sr has 7 O at 2.52 to 2.73 Å. B has 3 O (2 at 1.39 and 1 at 1.40 Å). O1 has 1 B at 1.40 Å, 2 Li at 2.04 Å and 2 Sr at 2.55 and 2.72 Å. O2 has 1 B at 1.39 Å, 2 Li at 1.97 and 2.12 Å and 2 Sr at 2.52 and 2.58 Å. O3 has 1 B at 1.39 Å, 1 Li at 2.21 Å and 3 Sr (1 at 2.54, 1 at 2.56 and 1 at 2.73 Å). The shortest Li–B distance is 2.38 Å, Li–Li 2.85 Å, Sr–B 3.03 Å, Li–Sr 3.17 Å and Sr–Sr 3.86 Å.", "Formation energy: −2.647 eV per atom, from bcc Li (space group Im-3m), fcc Sr (space group Fm-3m), α-rhombohedral B (space group R-3m) and O₂ molecules.", "Magnetism: no moments survive from a start with parallel spins.", "Band gap (PBE): 4.41 eV, indirect, from the zone-boundary point k = (0.5, 0, 0) to Γ. The least direct gap is 4.64 eV, at a point near k = (0.02, 0, 0.06). Here k is in the reciprocal axes of the conventional cell."]}, "run_times": {"this_calculation": ["The learned potential PET-MAD, first guess at the structure, which DFT may not use (24 atoms): 10 s on 4 vCPUs (Intel Xeon).", "PBE single point (24 atoms, 36 k-points, spin-polarised): 11 s on 4 vCPUs (AMD EPYC).", "PBE single point (24 atoms, 150 k-points): 6 s on 16 vCPUs (AMD EPYC).", "PBE relaxation (24 atoms, 36 k-points, 8 steps): 11 s on 16 vCPUs (Intel Xeon).", "PBE single point with band energies (24 atoms, 36 k-points, bands at 89 k-points): 16 s on 16 vCPUs (AMD EPYC).", "PBE single point with band energies, 2 runs (24 atoms, 36 k-points): 7 s (bands at 10 k-points) and 16 s (bands at 11 k-points) on 4 vCPUs (AMD EPYC).", "Together these used 12 vCPU-minutes."]}}